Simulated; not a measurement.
{"formula": "BaW(PO4)2", "space_group": "C2/m", "property": "relaxed structure and formation energy", "method": {"name": "r²SCAN+U (U = 3 eV on W)", "program": "dft", "known_error": "On oxides and halides with a U in our tests, it missed measured formation enthalpies by 0.03 eV per atom and volumes by 1% on average. Its competing phases and elements may have used any of our builds. Put on one zero, their energies agreed within 0.13 meV per atom in nine of ten, but about one magnetic run in fifty ended in another state."}, "notes": ["The values with spin–orbit coupling rest on a further run, with no atom moved and the spins started along c. All the others leave it out.", "The hull is built from a list of measured and predicted phases of these elements, in the same method. Most of those were relaxed by a learned potential and then loosely by DFT, which in a few left the potential's cell as it was.", "The energies of the metals with a U, and of O₂, F₂ and Cl₂, each have a shift that is fitted to measured formation enthalpies.", "A label such as O1 counts that element's sites, in the structure's order.", "The formation energy is relative to bcc Ba, W's fitted energy, black P (measured enthalpies usually start from red P or else from white P, which lies higher) and O₂'s fitted energy.", "Our list of phases has no other structure of this formula, so none was compared.", "Its gap is called direct or indirect in the zone of the magnetic cell, which is twice as large as the crystal's primitive cell and folds its bands.", "The formation energy isn't corrected for spin–orbit coupling.", "The gap in r²SCAN+U may be too narrow, but a U on Mo or W can also open a gap in a crystal that is really a metal.", "The magnetic orders were compared without spin–orbit coupling, which is strong on W, and can change which is lowest.", "r²SCAN+U can choose the wrong magnetic order, or give one to a crystal that really has none."], "caution": "Some of these results are doubtful; see the notes after them.", "structure": {"cell": {"a": 8.202, "b": 5.313, "c": 7.868, "beta": 94.94}, "sites": [["Ba", "2a", 0, 0, 0], ["W", "2c", 0, 0, 0.5], ["P", "4i", 0.372, 0, 0.711], ["O", "4i", 0.2382, 0, 0.5607], ["O", "4i", 0.3125, 0, 0.8874], ["O", "8j", 0.0224, 0.2619, 0.3098]], "relaxed_in": "r²SCAN+U (U = 3 eV on W)", "before_relaxation": {"source": "a calculated one from the Open Quantum Materials Database", "space_group": "C2/m", "cell": {"a": 8.163, "b": 5.284, "c": 7.778, "beta": 94.92}, "sites": [["Ba", "2a", 0, 0, 0], ["W", "2c", 0, 0, 0.5], ["P", "4i", 0.3736, 0, 0.7107], ["O", "4i", 0.2417, 0, 0.5566], ["O", "4i", 0.3142, 0, 0.8905], ["O", "8j", 0.0169, 0.2611, 0.3087]]}}, "values": {"formation_energy_eV_per_atom": -2.685, "energy_above_hull_meV_per_atom": 0, "band_gap_eV": 2.0, "gap_is_direct": true, "least_direct_gap_eV": 2.0, "density_g_per_cm3": 4.97, "volume_Å3_per_atom": 14.23, "magnetic_order": "antiferromagnetic", "kind_of_order_is_decided_in_this_method": true, "net_moment_μB_per_formula_unit": 0.0, "band_gap_with_spin_orbit_eV": 2.04, "dimensions_of_bonding": 3, "is_polar": false, "nearest_neighbours_Å": {"P–O": 1.51, "W–O": 1.97, "Ba–O": 2.78}, "neighbours": {"Ba": "10 O (2 at 2.78, 4 at 2.80 and 4 at 3.16 Å)", "W": "6 O (2 at 1.97 and 4 at 2.06 Å) [WO₆ octahedron, angles 85 to 95°]", "P": "4 O (1 at 1.51, 1 at 1.54 and 2 at 1.55 Å)", "O1": "1 P at 1.54 Å and 1 W at 1.97 Å (P–O–W 144°)", "O2": "1 P at 1.51 Å and 3 Ba (1 at 2.78 and 2 at 3.16 Å)", "O3": "1 P at 1.55 Å, 1 W at 2.06 Å (P–O–W 135°) and 1 Ba at 2.80 Å"}, "shortest_distances_of_other_pairs_Å": {"Ba–W": 3.93}, "lowest_mixture_of_other_formulas": [{"formula": "Ba2P2O7", "space_group": "Pnma", "share_of_atoms": 0.458, "formation_energy_eV_per_atom": -3.112, "structure_is_from": "the Materials Project"}, {"formula": "WO(PO4)", "space_group": "P2_12_12_1", "share_of_atoms": 0.389, "formation_energy_eV_per_atom": -2.329, "structure_is_from": "the Materials Project"}, {"formula": "WP2O7", "space_group": "P2_1", "share_of_atoms": 0.139, "formation_energy_eV_per_atom": -2.334, "structure_is_from": "the Materials Project"}, {"formula": "W", "share_of_atoms": 0.014}], "energy_above_that_mixture_meV_per_atom": -29}, "notes_on_the_results": {"notes": ["DFT reaches this structure both by itself and after a learned potential has taken the relaxation's first steps. No distortion of lower symmetry was looked for, except any that an order of spins or orbitals brings, so the crystal may be unstable against one.", "Through its 10 O, Ba shares edges with 6 Ba, 2 W and 4 P, and corners with 2 P. Through its 6 O, W shares edges with 2 Ba, and corners with 6 P. Through its 4 O, P shares edges with 2 Ba, and corners with 1 Ba and 3 W.", "The lowest calculated mixture of competing phases rests on the fitted energy of W, with which that metal's compounds are usually off by 0.1 eV for each of its atoms, and seldom by over 0.3. Alloys and other metal-rich compounds of W are left out in r²SCAN+U, and one of them might lower the mixture.", "Occupations of the d shells' natural orbitals, out of 1 for each spin, with U = 3 eV on W: W, majority 0.98 × 2, 0.32, 0.29, 0.22 and minority 0.30, 0.28, 0.17, 0.14, 0.12.", "The electrons with a U may settle in several states, and this is the lowest that a search found in this cell."]}, "run_times": {"relaxation_and_ground_state": ["The learned potential PET-MAD, first guess at the structure, which DFT may not use (12 atoms): 13 s on 4 vCPUs (AMD EPYC).", "r²SCAN+U single point, 15 runs: from 15 s (12 atoms, 48 k-points, light settings) to 38 s (24 atoms, 25 k-points, spin-polarised, light settings) on 4 vCPUs (Intel Xeon), summing to 6.8 min.", "r²SCAN+U single point, 5 runs (spin-polarised): from 12 s (24 atoms, 24 k-points, light settings) to 46 s (24 atoms, 120 k-points) on 16 vCPUs (Intel Xeon), summing to 1.9 min.", "r²SCAN+U search for the lowest filling of the orbitals, 3 runs (spin-polarised, light settings): from 44 s (24 atoms, 12 k-points) to 2.2 min (12 atoms, 18 k-points) on 4 vCPUs (Intel Xeon), summing to 4.6 min.", "r²SCAN+U relaxation, 2 runs (12 atoms, spin-polarised): 14 s (48 k-points, 6 steps) and 23 s (63 k-points, 8 steps) on 16 vCPUs (Intel Xeon).", "r²SCAN+U single point with band energies, 3 runs (24 atoms, spin-polarised): from 23 s (24 k-points, bands at 14 k-points) to 90 s (120 k-points, bands at 147 k-points) on 16 vCPUs (Intel Xeon), summing to 2.8 min.", "r²SCAN+U+SOC single point with band energies (24 atoms, 24 k-points, bands at 14 k-points): 41 s on 16 vCPUs (Intel Xeon).", "Together these used 2.4 vCPU-hours."]}}